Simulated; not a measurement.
{"material": "NbBe2", "space_group": "Fd-3m (227)", "method": "Plane-wave PAW DFT in our DFT code, on a perfect, fully ordered crystal, which may really be disordered, or stable only at another pressure or temperature. The main method, r²SCAN, relaxed it at 0 K within its space group, and searched its primitive cell for a lower electronic or magnetic state. Its Fermi surface is in r²SCAN, PBEsol, LAK (the meta-GGA of Lebeda, Aschebrock and Kümmel), HSE06 and r²SCAN with spin–orbit coupling, all from that structure and any moments, with no further search. Spin–orbit coupling is left out unless it's named. The interpolated bands were cut into sheets at a row of energies, for a thermal mean at 295 K, and Chambers's formula was summed over the electrons' semiclassical orbits on them, without magnetic breakdown. Except in any section on phonons, the scattering isn't calculated. Every state is assumed to have either the same mean free path λ or the same relaxation time, whose size then cancels from the weak-field Hall coefficient. In PBEsol and r²SCAN with spin–orbit coupling the sheets are the program's coarser ones, since the run with the usual ones failed. The Hall tensors for assumed scattering in PBEsol and r²SCAN with spin–orbit coupling, at 295 K, and any bands' parts of them, come instead from further runs, in which our own code summed the weak-field limit of Chambers's formula over the sheets' triangles, with no orbits. Those sheets were cut at the usual accuracy, though in PBEsol and r²SCAN with spin–orbit coupling without the program's optional refinement.", "definitions": "The Hall tensor R is that of E = (R B) × J, and is negative for electrons. Its mean is a third of its trace. The Hall density is 1/|eR|, from that mean, and counts the carriers only for a single round pocket. ρλ is the resistivity times an equal path, and its mean is that of the mean conductivity. The Hall mobility is the size of the mean R over the mean resistivity, so in an anisotropic metal it mixes directions. It's left out where the anisotropy is extreme, or puts it above the mobility for every choice of axes. The ballistic conductance is per area of the named plane. x lies along a, y in the plane of a and b, and z at right angles to both.", "tests": "Our tests, as shares of a Hall tensor's largest component (or of 0.5e-10 m³/C, if that is more), for assumed scattering: in the main method, finer meshes and sheets moved about 4,000 metals' tensors at 0 K by a median 0.3%, about one in 100 by over 10%, and the worst by 56%. Our own sum over the triangles stands in for the orbits where the usual sheets failed, where ρλ differs over tenfold between directions, or where the tensors at 0 and 295 K lie very far apart. In PBEsol, VASP with BoltzTraP2 repeated 131 cells of up to 8 atoms within a median 2.5% for equal paths and 5% for equal times, though a tenth were over about 20% off, and the worst 73%. The finer settings moved the mean transverse magnetoresistance at 100 T nm by a median 0.3% of itself and up to 20%, where it's over 0.001%. HSE06's k-mesh is twice as coarse as the others', and neither it nor the phonons' meshes were tested.", "lab_check": "Our Hall coefficients missed their lab check, which was fixed beforehand for equal paths. In 15 nonmagnetic compounds at room temperature, two of them silicides and none an aluminide, the main method's differed from the measured ones by a median 59%, with one sign wrong, and 5 of 14 elements' signs were wrong too. For equal times the compounds' differed by 57%, with no sign wrong. With the phonons' own scattering they differed by 39%, with no sign wrong, in the 14 that gave a value. Most of the measurements are of films or were read off figures, and three doubtful ones were left out. Other studies of three of our worst misses, which we looked for only afterwards, differ from those used by up to tenfold and lie nearer to ours, so these figures may overstate our errors up to twofold.", "series": ["The Be–Nb system: Hall coefficients", "Crystals in Fd-3m with 4 Be and 2 X in the primitive cell: Hall coefficients"], "doubts": ["Some of these results are doubtful; see the notes after them."], "with_the_phonons'_scattering": "Its phonons weren't calculated, so its stability is unchecked too.", "Hall_coefficient_at_295_K_for_assumed_scattering_1e-10_m3_C": {"r²SCAN": {"equal_mean_free_paths": 3.46, "equal_relaxation_times": 3.14}, "PBEsol": {"equal_mean_free_paths": 1.27, "equal_relaxation_times": -2.53}, "LAK": {"equal_mean_free_paths": 2.21, "equal_relaxation_times": 2.19}, "HSE06": {"equal_mean_free_paths": 2.38, "equal_relaxation_times": 2.34}, "r²SCAN with spin–orbit coupling": {"equal_mean_free_paths": 3.41, "equal_relaxation_times": 2.6}}, "its_mean_for_equal_paths": {"sign": "All 5 methods with a value have it positive, though they share that assumption.", "range_across_methods_1e-10_m3_C": 2.19, "as_percent_of_their_mean_size": 86.0, "equal_times_give_the_opposite_sign_in": ["PBEsol"]}, "from_that_mean": {"r²SCAN": {"sign": "as of holes", "Hall_density_1e22_per_cm3": 1.8, "Hall_density_per_atom": 0.209, "Hall_mobility_for_each_nm_of_path_cm2_V_s": 1.82}, "LAK": {"sign": "as of holes", "Hall_density_1e22_per_cm3": 2.82, "Hall_density_per_atom": 0.327, "Hall_mobility_for_each_nm_of_path_cm2_V_s": 1.17}, "HSE06": {"sign": "as of holes", "Hall_density_1e22_per_cm3": 2.63, "Hall_density_per_atom": 0.305, "Hall_mobility_for_each_nm_of_path_cm2_V_s": 1.21}, "r²SCAN with spin–orbit coupling": {"sign": "as of holes", "Hall_density_1e22_per_cm3": 1.83, "Hall_density_per_atom": 0.212, "Hall_mobility_for_each_nm_of_path_cm2_V_s": 1.77}}, "by_band_in_r²SCAN_for_equal_paths": {"about": "The bands near the Fermi level, upwards in energy, but for those with next to no part. Two that a screw axis sticks together on a face of the zone count as one.", "bands": [{"percent_of_the_conductivity": 0.3, "part_of_the_mean_Hall_coefficient_1e-10_m3_C": 0.082}, {"percent_of_the_conductivity": 0.5, "part_of_the_mean_Hall_coefficient_1e-10_m3_C": 0.115}, {"percent_of_the_conductivity": 58.4, "part_of_the_mean_Hall_coefficient_1e-10_m3_C": 8.77}, {"percent_of_the_conductivity": 40.8, "part_of_the_mean_Hall_coefficient_1e-10_m3_C": -5.5}]}, "magnetoresistance": {"about": "The rise of the resistivity in a field, in % and to no finer than 0.001, for equal paths. It depends only on the field times the path. A mean is over fields and currents along x, y and z. These values have no lab check.", "transverse_mean": {"r²SCAN": {"100 T nm": 2.0, "1000 T nm": 57.0}, "PBEsol": {"100 T nm": 2.3, "1000 T nm": 59.0}, "LAK": {"100 T nm": 1.4, "1000 T nm": 54.0}, "HSE06": {"100 T nm": 1.3, "1000 T nm": 55.0}, "r²SCAN with spin–orbit coupling": {"100 T nm": 1.9, "1000 T nm": 58.0}}, "longitudinal_mean": {"r²SCAN": {"100 T nm": 0.96, "1000 T nm": 18.0}, "PBEsol": {"100 T nm": 1.1, "1000 T nm": 16.0}, "LAK": {"100 T nm": 0.9, "1000 T nm": 20.0}, "HSE06": {"100 T nm": 0.89, "1000 T nm": 21.0}, "r²SCAN with spin–orbit coupling": {"100 T nm": 0.94, "1000 T nm": 18.0}}}, "Fermi_surface": {"r²SCAN": {"rho_lambda_1e-16_ohm_m2": 19.0, "mean_speed_1e5_m_s": 3.4, "ballistic_conductance_1e15_S_m2": {"(001)": 0.39, "(110)": 0.396, "(111)": 0.393}}, "PBEsol": {"rho_lambda_1e-16_ohm_m2": 18.3, "mean_speed_1e5_m_s": 2.99, "ballistic_conductance_1e15_S_m2": {"(001)": 0.402, "(110)": 0.408, "(111)": 0.412}}, "LAK": {"rho_lambda_1e-16_ohm_m2": 19.0, "mean_speed_1e5_m_s": 3.87, "ballistic_conductance_1e15_S_m2": {"(001)": 0.39, "(110)": 0.398, "(111)": 0.389}}, "HSE06": {"rho_lambda_1e-16_ohm_m2": 19.6, "mean_speed_1e5_m_s": 4.85, "ballistic_conductance_1e15_S_m2": {"(001)": 0.377, "(110)": 0.386, "(111)": 0.377}}, "r²SCAN with spin–orbit coupling": {"rho_lambda_1e-16_ohm_m2": 19.2, "mean_speed_1e5_m_s": 3.33, "ballistic_conductance_1e15_S_m2": {"(001)": 0.386, "(110)": 0.392, "(111)": 0.39}}}, "at_0_K": {"Hall_coefficient_1e-10_m3_C": {"r²SCAN": {"equal_mean_free_paths": 4.17, "equal_relaxation_times": 3.97}}, "largest_change_of_a_component_with_finer_meshes_and_sheets_in_r²SCAN": {"equal_mean_free_paths": {"1e-10_m3_C": 0.013, "percent_of_the_largest_component": 0.3}, "equal_relaxation_times": {"1e-10_m3_C": 0.004, "percent_of_the_largest_component": 0.1}}}, "copper_calculated_likewise": {"Hall_coefficient_at_295_K_1e-10_m3_C": {"with_the_phonons'_scattering": {"r²SCAN": -0.399, "PBEsol": -0.389, "RPBE": -0.477}, "equal_mean_free_paths": {"r²SCAN": -0.357, "PBEsol": -0.358, "LAK": -0.35, "HSE06": -0.375}, "equal_relaxation_times": {"r²SCAN": -0.452, "PBEsol": -0.453, "LAK": -0.444, "HSE06": -0.472}}, "transverse_magnetoresistance_at_100_T_nm_percent": {"r²SCAN": 0.027, "PBEsol": 0.027, "LAK": 0.027, "HSE06": 0.028}}, "structure_in_r²SCAN": {"conventional_cell": {"lengths_A": [6.5281, 6.5281, 6.5281], "angles_deg": [90.0, 90.0, 90.0]}, "primitive_vectors_A": [[0.0, 3.2641, 3.2641], [3.2641, 0.0, 3.2641], [3.2641, 3.2641, 0.0]], "fractional_sites": [["Nb", 0.75, 0.75, 0.75], ["Nb", 0.5, 0.5, 0.5], ["Be", 0.125, 0.125, 0.125], ["Be", 0.125, 0.125, 0.625], ["Be", 0.125, 0.625, 0.125], ["Be", 0.625, 0.125, 0.125]]}, "notes_on_the_results": {"doubts": ["In HSE06 the program warned of a possible lower state, with a gap or unpaired spins, though true metals can get that warning too. None was searched for.", "In r²SCAN its bands' parts of the mean Hall coefficient for equal paths nearly cancel, so unequal scattering could change even its sign."]}, "run_times": ["r²SCAN relaxation of the crystal, with a search for lower electronic states, in our DFT code (6 atoms): 58 s on 32 vCPUs (AMD EPYC 9755).", "r²SCAN Fermi sheets at 295 K, with their orbits in a magnetic field, in our DFT code (6 atoms): 274 s on 16 vCPUs (AMD EPYC).", "r²SCAN Fermi sheets at 0 K, with their orbits in a magnetic field, in our DFT code, 2 runs (6 atoms): 10 to 30 s each on 16 vCPUs (Intel Xeon).", "PBEsol Fermi sheets at 295 K, with their orbits in a magnetic field, in our DFT code, in which at least one calculation stopped for want of memory: 65 s on 16 vCPUs (Intel Xeon).", "PBEsol Fermi sheets at 295 K, with their orbits in a magnetic field, in our DFT code (6 atoms): 43 s on 16 vCPUs (Intel Xeon).", "LAK Fermi sheets at 295 K, with their orbits in a magnetic field, in our DFT code (6 atoms): 134 s on 16 vCPUs (Intel Xeon).", "HSE06 Fermi sheets at 295 K, with their orbits in a magnetic field, in our DFT code (6 atoms): 56 s on 16 vCPUs (AMD EPYC).", "r²SCAN with spin–orbit coupling Fermi sheets at 295 K, with their orbits in a magnetic field, in our DFT code, in which at least one calculation stopped for want of memory: 59 s on 16 vCPUs (Intel Xeon).", "r²SCAN with spin–orbit coupling Fermi sheets at 295 K, with their orbits in a magnetic field, in our DFT code (6 atoms): 49 s on 16 vCPUs (Intel Xeon).", "PBEsol Fermi sheets at 295 K, for the sum over their triangles, in our DFT code (6 atoms): 78 s on 16 vCPUs (AMD EPYC).", "r²SCAN with spin–orbit coupling Fermi sheets at 295 K, for the sum over their triangles, in our DFT code (6 atoms): 58 s on 16 vCPUs (Intel Xeon)."]}